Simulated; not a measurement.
{"formula": "MgV4O9", "space_group": "P4/n", "property": "orbital make-up of the electronic states", "method": {"name": "r²SCAN+U (U = 1 eV on V), with Löwdin's projections of the states", "program": "our DFT code", "known_error": "In our tests on eleven compounds of Cr to Ni, VASP's U, which acts on other orbitals than our DFT code's, gave the d states 1 to 9 points more of the valence edge, in one made the lowest empty state another band's, and moved the d states' centre up by up to 0.4 eV and the anion's p down by up to 0.6 in the five where those were compared, while another choice of orbitals often changes a share by 10 to 60% of itself."}, "notes": ["Our DFT code projects the states on free atoms' orbitals, made orthogonal by Löwdin's method, and our own script averages over energy, so counts and shares are approximate.", "A shell's centre is the mean energy of the middle 80% of its filled states, over all its element's atoms, and its marks are the means around their 10% and 90% points. Its count includes its share of the bonds, so a formally empty shell has one too.", "What a shell has below the lowest energy that is counted, as in the 2s bands of N, O and F, is left out, so its count can be short.", "Energies are from the valence-band top, and states are counted down to −12 eV. A shell may have gaps between its marks, so its centre is a mean and needn't be a level. Weight in a distant band can pull a mark far out, and the centre too.", "The U lowers the filled states of the shell that it acts on and raises the empty ones, so these figures depend on its size.", "The shares of the highest filled and the lowest empty state are means over any states that are degenerate with them. Those within 0.3 eV can differ, since a flatter band nearby can outweigh that state.", "The rest of the states lies in shells that aren't named, such as most elements' outer s, or in no orbital, as between the atoms. Most metals' empty p shells aren't projected on, so their neighbours' counts and shares take in part of that weight.", "The remaining notes are on the crystal's structure and ground state.", "r²SCAN+U can choose the wrong magnetic order, or give one to a crystal that really has none.", "A U can give moments to a compound with one d electron that really has none, as it does the metal SrVO₃, and VO₂, whose ions really pair."], "caution": "The crystal's structure or ground state is in some doubt; see the notes after the results.", "structure": {"origin_choice": 2, "cell": {"a": 8.165, "c": 4.821}, "sites": [["Mg", "2c", 0.25, 0.25, 0.317], ["V", "8g", 0.0338, 0.6584, 0.1401], ["O", "2a", 0.25, 0.75, 0], ["O", "8g", 0.0138, 0.3164, 0.5376], ["O", "8g", 0.0472, 0.1455, 0.0426]], "relaxed_in": "r²SCAN+U (U = 1 eV on V)", "starting_structure": "a calculated one from the Alexandria database"}, "values": {"filled_shells": {"V 3d": {"electrons_per_atom": 3.0, "centre_eV": -3.35, "lower_mark_eV": -5.8, "upper_mark_eV": -0.1}, "O 2p": {"electrons_per_atom": 4.9, "centre_eV": -3.94, "lower_mark_eV": -5.9, "upper_mark_eV": -2.4}}, "shares_within_0.3_eV_of_the_valence_band_top_percent": {"V 3d": 81, "O 2p": 17, "the rest": 2}, "shares_within_0.3_eV_of_the_conduction_band_bottom_percent": {"V 3d": 75, "O 2p": 19, "the rest": 6}, "shares_of_the_highest_filled_state_percent": {"V 3d": 79, "O 2p": 19, "the rest": 2}, "shares_of_the_lowest_empty_state_percent": {"V 3d": 75, "O 2p": 18, "the rest": 7}}, "ground_state": {"method": "r²SCAN+U", "program": "our DFT code", "energy_above_hull_meV_per_atom": 57, "magnetic_order": "antiferromagnetic"}, "notes_on_the_results": {"notes": ["The remaining notes are on the crystal's structure and ground state.", "The electrons with a U may settle in several states, and this is the lowest that a search found in this cell."]}, "run_times": {"this_property": ["Our DFT code, r²SCAN+U single point with density of states (28 atoms, 45 k-points, 588-point k-mesh for the density of states, spin-polarised): 2.2 min on 16 vCPUs (AMD EPYC)."]}}